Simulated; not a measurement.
{"formula": "V6AlGe", "space_group": "Pm-3", "property": "plasma frequency and Fermi velocity", "method": {"name": "r²SCAN", "program": "The DFT code and BoltzTraP2 26.3.1", "known_error": "In our tests on 28 metals, its plasma frequencies missed the measured ones by 13% in the median and were mostly too high, most of all in the magnets Fe and FeSn, at 1.7 and 2.6 times the measured."}, "notes": ["BoltzTraP2 interpolated the bands from 121 irreducible k-points. The sums over the Fermi surface are at 300 K, without spin–orbit coupling. The plasma frequency is Drude's, unscreened. All electrons are taken to have one mean free path λ, which isn't calculated. Correlations that make electrons heavier are left out.", "These are the figures of the magnetic order that is given, and can change much with that order."], "caution": "The crystal's structure or ground state is in some doubt; see the notes after the results.", "values": {"plasma_frequency_eV": 3.34, "rms_fermi_velocity_1e5_m_per_s": 2.34, "resistivity_times_mean_free_path_1e-16_ohm_m2": 11.1, "spin_polarisation_of_current_percent": -39}, "structure": {"cell": {"a": 4.759}, "sites": [["V", "6f", 0.2499, 0, 0.5], ["Al", "1a", 0, 0, 0], ["Ge", "1b", 0.5, 0.5, 0.5]], "relaxed_in": "r²SCAN", "starting_structure": "a calculated one from the Materials Project"}, "ground_state": {"method": "r²SCAN", "program": "dft", "energy_above_hull_meV_per_atom": 53, "magnetic_order": "ferromagnetic", "kind_of_order_is_decided_in_this_method": false}, "notes_on_the_results": {"notes": ["The mean plasma frequency is 1.85 eV for the majority spin and 2.79 eV for the minority spin, which add in squares. In these sums the two spins have 0.41 and 0.64 states per eV and atom, with root-mean-square velocities of 2.07 and 2.50 × 10⁵ m/s. With one relaxation time, the current's spin polarisation is 39%, in favour of the minority spin.", "The remaining notes are on the crystal's structure and ground state.", "The magnetic order is undecided, since the lowest states are too close to rank with confidence. DFT often gives a metal weak moments that the real one lacks, so this one's may not be real."]}, "run_times": {"this_property": ["r²SCAN single point with band energies (8 atoms, 864 k-points, bands at 48 k-points, spin-polarised): 20 s on 4 vCPUs (AMD EPYC).", "r²SCAN single point with band energies, 2 runs (8 atoms, 864 k-points, spin-polarised): 13 s (bands at 121 k-points) and 15 s (bands at 320 k-points) on 16 vCPUs (AMD EPYC).", "BoltzTraP2, band interpolation and Boltzmann transport, 2 runs (8 atoms, 20 bands): 6 s (48 irreducible k-points) and 8 s (121 irreducible k-points) on 4 vCPUs (AMD EPYC).", "Together these used 9.7 vCPU-minutes."]}}